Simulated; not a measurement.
{"formula": "Ag2TeS3", "space_group": "Cc", "property": "surface energy and band edges", "of": {"face": "(0 1 0)", "termination": "S, with Ag at 0.11 Å and S at 1.16 Å beneath it as cut"}, "method": {"name": "r²SCAN on a slab, with HSE06 for the band edges that are marked so", "program": "dft", "known_error": "In our tests on ten faces, ionisation energies were on average 0.4 eV off in HSE06 and 0.8 in r²SCAN, and up to 1.1 and 1.7 too low (MgO), and seven faces' affinities 0.3 and 0.4 eV off on average, and up to 0.9 and 1.2; the surface energy is untested."}, "notes": ["The cut breaks 4.1 Ag–S (2.54 Å) and 4.1 Te–S (2.36 Å) bonds per nm², for the two new faces together.", "The slab is bare and stoichiometric. A learned potential (PET-OMat) chose its cut and starting positions, from which r²SCAN relaxed it, with its middle held. A reconstruction may have been missed.", "The values leave out spin–orbit coupling.", "The remaining notes are on the crystal's structure and ground state.", "r²SCAN puts Cu's and Ag's filled d levels too high, so such a compound's gap is typically 0.6 to 1.1 eV too narrow, and can close."], "caution": "Some of these results are doubtful; see the notes after them.", "values": {"surface_energy_J_per_m2": 0.32, "ionisation_energy_eV": 5.5, "electron_affinity_eV": 3.92, "ionisation_energy_hse06_eV": 5.94, "electron_affinity_hse06_eV": 3.67, "gap_at_face_eV": 1.58, "tensile_surface_stress_averaged_over_directions_N_per_m": 0.4, "outer_atoms_move_out_from_slab_middle_A": {"S": -0.37}}, "structure": {"cell": {"a": 6.832, "b": 11.562, "c": 7.987, "beta": 115.79}, "sites": [["Ag", "4a", 0, 0.0499, 0], ["Ag", "4a", 0.004, 0.2808, 0.455], ["Te", "4a", 0.0149, 0.3954, 0.9857], ["S", "4a", 0.2308, 0.2287, 0.1007], ["S", "4a", 0.2598, 0.4601, 0.6801], ["S", "4a", 0.281, 0.128, 0.6375]], "relaxed_in": "r²SCAN", "starting_structure": "a measured one from the Crystallography Open Database", "slab": {"atoms": 36, "thickness_A": 17.3, "surface_cell": {"a": 6.83, "b": 7.94, "gamma": 65.0}}}, "ground_state": {"method": "r²SCAN", "program": "dft", "energy_above_hull_meV_per_atom": 0, "magnetic_order": "none"}, "notes_on_the_results": {"notes": ["Relaxing forms new Te–S bonds of 2.34 Å in place of severed ones.", "It moves Ag atoms by up to 1.6 Å, so the values are of a face that has rearranged, and may no longer end as it was cut.", "Another cut of this face gives 0.28 J/m²."]}, "run_times": {"this_property": ["The learned potential PET-OMat, first guess at the structure, which DFT may not use (12 atoms): 14 s on 4 vCPUs (AMD EPYC).", "The learned potential PET-OMat, screening and relaxations of candidate slabs, 5 runs (at most 128 atoms): from 69 s (1 face) to 4.9 min (14 faces) on 16 vCPUs (AMD EPYC), summing to 13 min.", "r²SCAN relaxation in a fixed cell, 4 runs (9 k-points, cell with vacuum): from 24 s (24 atoms, 7 steps) to 33 s (36 atoms, 7 steps) on 16 vCPUs (AMD EPYC), summing to 2.0 min.", "r²SCAN single point, 9 runs: from 16 s (12 atoms, 54 k-points) to 36 s (24 atoms, 9 k-points, cell with vacuum) on 4 vCPUs (AMD EPYC), summing to 3.6 min.", "r²SCAN single point, 19 runs: from 12 s (24 atoms, 24 k-points) to 8.3 min (120 atoms, 24 k-points, cell with vacuum) on 16 vCPUs (AMD EPYC), summing to 35 min.", "r²SCAN single point with band energies, 2 runs (36 atoms, 9 k-points, bands at 20 k-points, cell with vacuum): 40 to 42 s each on 16 vCPUs (AMD EPYC).", "r²SCAN single point with band energies, 2 runs (12 atoms, bands at 1 k-point): 11 s (3×3×3 k-mesh) and 14 s (36 k-points) on 4 vCPUs (AMD EPYC).", "HSE06 single point with band energies (12 atoms, 36 k-points, bands at 3 k-points): 38 s on 16 vCPUs (AMD EPYC).", "HSE06 single point, 2 runs (24 atoms, 4 k-points, cell with vacuum): 29 to 32 s each on 16 vCPUs (AMD EPYC).", "Together these used 14 vCPU-hours.", "These runs were for 10 cuts of its faces together."]}}